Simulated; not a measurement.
{"material": "monolayer ZrSe₂ on HfSiS", "family": "contacts to monolayer semiconductors", "design": {"channel": "ZrSe2", "contact": "HfSiS", "face": null}, "system": "monolayer ZrSe₂ on HfSiS", "channel": "ZrSe₂", "contact": "HfSiS", "contact_structure": "ZrSiS type", "contact_face": "(001)", "method": "One unstrained sheet on a slab of the contact, relaxed in r²SCAN+rVV10 by our DFT code, with 0.1 eV of Gaussian smearing, from a structure that the learned potential PET-MAD had chosen and relaxed. The free sheet's HSE06 band edges, with spin–orbit shifts from r²SCAN in VASP, are placed by the electrostatic potential at the sheet's innermost atoms. The values are the cells' weighted mean.", "check_against_measurements": {"summary": "Against published spectra of 18 monolayers on clean conductors (such as those of Bruix et al.), hole barriers were 0.20 eV off (root mean square, and 0.64 at worst), and the change from one channel to another 0.13 eV off, while three monolayer transistors' electron barriers (Xing et al. and Liu et al.) were 0.16 to 0.63 eV under the calculated ones. The change from one contact to another is much less sure: in those spectra it was 0.23 eV off, no better than predicting no change (0.20), and in devices, mostly of thicker flakes that were calculated as one sheet, it was 0.34 eV off against 0.42, a gain that rests on one laboratory's series, with only 5 of 14 large calculated changes measured at half their size or more. One more measured contact gave no result, as its relaxation didn't settle. A later comparison, with one spectrum each of MoSSe, WSSe, PtTe₂, phosphorene, arsenene and PbI₂ (such as that of Sakano et al.), was worse: their hole barriers were 0.38 eV off (0.73 for phosphorene), and a change of channel 0.41 eV, against 0.73 for predicting none. Beyond those, only the dichalcogenides of Mo and W, PtSe₂, InSe and GaSe were compared. The other properties, the metallic compounds and most of the other contacts weren't.", "properties": {"electron barrier": {"bar": "missed, with an error of 0.23 eV in a change of contact in spectra, against 0.20 for predicting no change, though it met the bar in devices and, over all the spectra, for a change of channel", "least_change_taken_as_resolved": "0.45 eV"}, "hole barrier": {"bar": "missed, with an error of 0.23 eV in a change of contact in spectra, against 0.20 for predicting no change, though it met the bar in devices and, over all the spectra, for a change of channel", "least_change_taken_as_resolved": "0.45 eV"}}, "failed": {"a barrier's change between two contacts, against spectra": "an error in a change of 0.23 eV, against a bar of 0.40 and 0.20 for predicting no change, though it beat that against devices"}}, "limits": "This is an ideal, clean and static contact to an undoped sheet, unlike a metal that is evaporated straight onto one. The free sheet's edges are moved rigidly, which leaves out the contact's screening of the gap and the mixing of their states. Barriers read from transistors can be far lower. Only pure Fe, Co and Ni have spin, and no charge density wave is looked for, though a contact's free top layer can relax into one. The sheet can shift one thin slab's work function by up to about 0.3 eV.", "definitions": "The electron barrier is the sheet's conduction edge less the Fermi level, and the hole barrier the Fermi level less its valence edge. The spacing is between the two facing planes of atoms. The work of separation parts the two without letting either relax.", "free_sheet": {"structure": "1T", "lattice_A": [3.792, 3.792], "ionisation_energy_eV": 6.015, "electron_affinity_eV": 4.972}, "values": {"electron_barrier_eV": 0.241, "hole_barrier_eV": 0.802, "work_function_of_slab_underside_eV": 4.736, "vacuum_level_change_on_adding_sheet_eV": 0.461, "rigid_work_of_separation_J_per_m2": 0.274, "spacing_between_outer_planes_A": 3.283}, "cells": [{"contact_thickness": "2 layers", "contact_strains": [0.0376, -0.0311], "area_A2": 149.46, "weight": 1, "values": {"electron_barrier_eV": 0.241, "hole_barrier_eV": 0.802, "work_function_of_slab_underside_eV": 4.736, "vacuum_level_change_on_adding_sheet_eV": 0.461, "rigid_work_of_separation_J_per_m2": 0.274, "spacing_between_outer_planes_A": 3.283}, "largest_force_eV_per_A": 0.019, "structure_from_learned_potential": {"cell_A": [[-11.377, 0.0, 0.0], [3.792, -13.137, 0.0], [0.0, 0.0, 34.625]], "symbols": ["Zr", "Se", "Se", "Zr", "Se", "Se", "Zr", "Se", "Se", "Zr", "Se", "Se", "Zr", "Se", "Se", "Zr", "Se", "Se", "Zr", "Se", "Se", "Zr", "Se", "Se", "Zr", "Se", "Se", "Zr", "Se", "Se", "Zr", "Se", "Se", "Zr", "Se", "Se", "S", "S", "S", "S", "S", "S", "S", "S", "S", "S", "S", "S", "Hf", "Hf", "Hf", "Hf", "Hf", "Hf", "Hf", "Hf", "Hf", "Hf", "Hf", "Hf", "Si", "Si", "Si", "Si", "Si", "Si", "Si", "Si", "Si", "Si", "Si", "Si", "Si", "Si", "Si", "Si", "Si", "Si", "Si", "Si", "Si", "Si", "Si", "Si", "Hf", "Hf", "Hf", "Hf", "Hf", "Hf", "Hf", "Hf", "Hf", "Hf", "Hf", "Hf", "S", "S", "S", "S", "S", "S", "S", "S", "S", "S", "S", "S", "S", "S", "S", "S", "S", "S", "S", "S", "S", "S", "S", "S", "Hf", "Hf", "Hf", "Hf", "Hf", "Hf", "Hf", "Hf", "Hf", "Hf", "Hf", "Hf", "Si", "Si", "Si", "Si", "Si", "Si", "Si", "Si", "Si", "Si", "Si", "Si", "Si", "Si", "Si", "Si", "Si", "Si", "Si", "Si", "Si", "Si", "Si", "Si", "Hf", "Hf", "Hf", "Hf", "Hf", "Hf", "Hf", "Hf", "Hf", "Hf", "Hf", "Hf", "S", "S", "S", "S", "S", "S", "S", "S", "S", "S", "S", "S"], "positions_A": [[-13.48, -16.991, 26.045], [-13.45, -14.76, 27.543], [-11.597, -15.925, 24.412], [-15.367, -13.707, 25.99], [-15.327, -11.511, 27.543], [-13.474, -12.616, 24.368], [-17.242, -10.418, 26.022], [-17.237, -8.242, 27.611], [-15.35, -9.307, 24.443], [-9.693, -16.978, 26.011], [-9.692, -14.762, 27.531], [-7.788, -15.889, 24.447], [-11.574, -13.702, 25.937], [-11.56, -11.519, 27.513], [-9.664, -12.576, 24.372], [-13.445, -10.422, 25.963], [-13.45, -8.257, 27.573], [-11.545, -9.278, 24.409], [-15.352, -7.137, 26.053], [-15.358, -4.928, 27.592], [-13.467, -6.038, 24.464], [-5.905, -16.973, 26.065], [-5.894, -14.748, 27.568], [-4.009, -15.919, 24.471], [-7.789, -13.687, 25.98], [-7.782, -11.504, 27.55], [-5.876, -12.591, 24.426], [-9.662, -10.401, 25.98], [-9.688, -8.244, 27.595], [-7.744, -9.274, 24.474], [-11.571, -7.12, 26.039], [-11.6, -4.925, 27.597], [-9.662, -6.016, 24.516], [-7.776, -7.126, 26.094], [-7.784, -4.915, 27.625], [-5.886, -6.052, 24.513], [-6.935, -2.178, 21.162], [-3.467, -1.093, 21.177], [0.006, -0.009, 21.179], [-6.003, -5.463, 21.149], [-2.517, -4.377, 21.181], [0.973, -3.293, 21.169], [-5.078, -8.747, 21.165], [-1.587, -7.665, 21.183], [1.901, -6.578, 21.149], [-4.113, -12.032, 21.181], [-0.637, -10.95, 21.18], [2.832, -9.862, 21.16], [-4.728, -3.28, 20.215], [-1.254, -2.193, 20.216], [-9.157, -1.093, 20.21], [-3.79, -6.566, 20.208], [-0.312, -5.477, 20.209], [-8.208, -4.377, 20.203], [-2.848, -9.85, 20.218], [0.625, -8.763, 20.216], [-7.272, -7.664, 20.201], [-5.684, 0.005, 20.223], [1.58, -12.048, 20.222], [-6.323, -10.949, 20.209], [-5.213, -1.639, 18.073], [-1.739, -0.548, 18.074], [-5.848, -12.59, 18.071], [-4.266, -4.924, 18.07], [-0.79, -3.832, 18.071], [-8.689, -2.735, 18.069], [-3.322, -8.21, 18.072], [0.154, -7.118, 18.07], [-7.744, -6.021, 18.066], [-2.373, -11.493, 18.075], [1.101, -10.403, 18.073], [-6.799, -9.307, 18.068], [-6.475, -3.827, 18.091], [-2.999, -2.734, 18.094], [0.476, -1.64, 18.094], [-5.532, -7.114, 18.09], [-2.055, -6.019, 18.093], [1.423, -4.924, 18.091], [-4.585, -10.398, 18.094], [-1.11, -9.305, 18.095], [2.366, -8.211, 18.091], [-7.425, -0.543, 18.095], [-0.159, -12.588, 18.096], [3.315, -11.495, 18.094], [-6.953, -2.19, 15.948], [-3.476, -1.095, 15.948], [0.0, 0.0, 15.948], [-6.004, -5.474, 15.948], [-2.528, -4.379, 15.948], [0.948, -3.284, 15.948], [-5.056, -8.758, 15.948], [-1.58, -7.663, 15.948], [1.896, -6.568, 15.948], [-4.108, -12.042, 15.948], [-0.632, -10.948, 15.948], [2.844, -9.853, 15.948], [-4.74, -3.284, 15.058], [-1.264, -2.19, 15.058], [-9.165, -1.095, 15.058], [-3.792, -6.568, 15.058], [-0.316, -5.474, 15.058], [-8.217, -4.379, 15.058], [-2.844, -9.853, 15.058], [0.632, -8.758, 15.058], [-7.269, -7.663, 15.058], [-5.688, 0.0, 15.058], [1.58, -12.042, 15.058], [-6.32, -10.948, 15.058], [-6.953, -2.19, 13.126], [-3.476, -1.095, 13.126], [0.0, 0.0, 13.126], [-6.004, -5.474, 13.126], [-2.528, -4.379, 13.126], [0.948, -3.284, 13.126], [-5.056, -8.758, 13.126], [-1.58, -7.663, 13.126], [1.896, -6.568, 13.126], [-4.108, -12.042, 13.126], [-0.632, -10.948, 13.126], [2.844, -9.853, 13.126], [-4.74, -3.284, 12.238], [-1.264, -2.19, 12.238], [-9.165, -1.095, 12.238], [-3.792, -6.568, 12.238], [-0.316, -5.474, 12.238], [-8.217, -4.379, 12.238], [-2.844, -9.853, 12.238], [0.632, -8.758, 12.238], [-7.269, -7.663, 12.238], [-5.688, 0.0, 12.238], [1.58, -12.042, 12.238], [-6.32, -10.948, 12.238], [-5.214, -1.642, 10.101], [-1.738, -0.547, 10.101], [-5.846, -12.59, 10.101], [-4.266, -4.926, 10.101], [-0.79, -3.832, 10.101], [-8.691, -2.737, 10.101], [-3.318, -8.211, 10.101], [0.158, -7.116, 10.101], [-7.743, -6.021, 10.101], [-2.37, -11.495, 10.101], [1.106, -10.4, 10.101], [-6.795, -9.305, 10.101], [-6.478, -3.832, 10.101], [-3.002, -2.737, 10.101], [0.474, -1.642, 10.101], [-5.53, -7.116, 10.101], [-2.054, -6.021, 10.101], [1.422, -4.926, 10.101], [-4.582, -10.4, 10.101], [-1.106, -9.305, 10.101], [2.37, -8.211, 10.101], [-7.427, -0.547, 10.101], [-0.158, -12.59, 10.101], [3.318, -11.495, 10.101], [-6.953, -2.19, 7.976], [-3.476, -1.095, 7.976], [0.0, 0.0, 7.976], [-6.004, -5.474, 7.976], [-2.528, -4.379, 7.976], [0.948, -3.284, 7.976], [-5.056, -8.758, 7.976], [-1.58, -7.663, 7.976], [1.896, -6.568, 7.976], [-4.108, -12.042, 7.976], [-0.632, -10.948, 7.976], [2.844, -9.853, 7.976], [-4.74, -3.284, 7.0], [-1.264, -2.19, 7.0], [-9.165, -1.095, 7.0], [-3.792, -6.568, 7.0], [-0.316, -5.474, 7.0], [-8.217, -4.379, 7.0], [-2.844, -9.853, 7.0], [0.632, -8.758, 7.0], [-7.269, -7.663, 7.0], [-5.688, 0.0, 7.0], [1.58, -12.042, 7.0], [-6.32, -10.948, 7.0]]}, "structure_after_dft": {"cell_A": [[-11.377, 0.0, 0.0], [3.792, -13.137, 0.0], [0.0, 0.0, 34.625]], "symbols": ["Zr", "Se", "Se", "Zr", "Se", "Se", "Zr", "Se", "Se", "Zr", "Se", "Se", "Zr", "Se", "Se", "Zr", "Se", "Se", "Zr", "Se", "Se", "Zr", "Se", "Se", "Zr", "Se", "Se", "Zr", "Se", "Se", "Zr", "Se", "Se", "Zr", "Se", "Se", "S", "S", "S", "S", "S", "S", "S", "S", "S", "S", "S", "S", "Hf", "Hf", "Hf", "Hf", "Hf", "Hf", "Hf", "Hf", "Hf", "Hf", "Hf", "Hf", "Si", "Si", "Si", "Si", "Si", "Si", "Si", "Si", "Si", "Si", "Si", "Si", "Si", "Si", "Si", "Si", "Si", "Si", "Si", "Si", "Si", "Si", "Si", "Si", "Hf", "Hf", "Hf", "Hf", "Hf", "Hf", "Hf", "Hf", "Hf", "Hf", "Hf", "Hf", "S", "S", "S", "S", "S", "S", "S", "S", "S", "S", "S", "S", "S", "S", "S", "S", "S", "S", "S", "S", "S", "S", "S", "S", "Hf", "Hf", "Hf", "Hf", "Hf", "Hf", "Hf", "Hf", "Hf", "Hf", "Hf", "Hf", "Si", "Si", "Si", "Si", "Si", "Si", "Si", "Si", "Si", "Si", "Si", "Si", "Si", "Si", "Si", "Si", "Si", "Si", "Si", "Si", "Si", "Si", "Si", "Si", "Hf", "Hf", "Hf", "Hf", "Hf", "Hf", "Hf", "Hf", "Hf", "Hf", "Hf", "Hf", "S", "S", "S", "S", "S", "S", "S", "S", "S", "S", "S", "S"], "positions_A": [[-13.473, -16.983, 26.058], [-13.453, -14.756, 27.555], [-11.59, -15.927, 24.429], [-15.364, -13.7, 25.982], [-15.332, -11.518, 27.554], [-13.472, -12.605, 24.376], [-17.244, -10.411, 26.023], [-17.235, -8.252, 27.636], [-15.351, -9.295, 24.455], [-9.686, -16.974, 26.034], [-9.692, -14.757, 27.548], [-7.783, -15.901, 24.464], [-11.574, -13.695, 25.942], [-11.563, -11.523, 27.53], [-9.664, -12.576, 24.384], [-13.45, -10.412, 25.976], [-13.452, -8.261, 27.604], [-11.546, -9.274, 24.433], [-15.352, -7.129, 26.074], [-15.358, -4.927, 27.622], [-13.464, -6.041, 24.488], [-5.894, -16.974, 26.085], [-5.888, -14.747, 27.578], [-4.004, -15.924, 24.478], [-7.784, -13.689, 25.982], [-7.778, -11.513, 27.562], [-5.877, -12.586, 24.423], [-9.663, -10.403, 25.994], [-9.682, -8.255, 27.625], [-7.75, -9.267, 24.482], [-11.565, -7.119, 26.069], [-11.595, -4.924, 27.629], [-9.661, -6.023, 24.535], [-7.772, -7.123, 26.116], [-7.777, -4.916, 27.652], [-5.886, -6.052, 24.528], [-6.937, -2.176, 21.165], [-3.469, -1.093, 21.181], [0.003, -0.009, 21.179], [-6.005, -5.46, 21.155], [-2.52, -4.376, 21.184], [0.969, -3.292, 21.172], [-5.077, -8.748, 21.171], [-1.587, -7.666, 21.186], [1.899, -6.58, 21.156], [-4.112, -12.031, 21.184], [-0.637, -10.95, 21.184], [2.831, -9.865, 21.161], [-4.734, -3.279, 20.204], [-1.261, -2.189, 20.208], [-9.161, -1.093, 20.203], [-3.792, -6.566, 20.202], [-0.316, -5.475, 20.202], [-8.212, -4.377, 20.193], [-2.846, -9.852, 20.209], [0.628, -8.762, 20.204], [-7.271, -7.664, 20.192], [-5.684, 0.003, 20.212], [1.578, -12.046, 20.211], [-6.323, -10.948, 20.203], [-5.212, -1.639, 18.064], [-1.738, -0.548, 18.065], [-5.846, -12.589, 18.063], [-4.265, -4.924, 18.063], [-0.789, -3.831, 18.064], [-8.689, -2.734, 18.061], [-3.319, -8.211, 18.065], [0.157, -7.118, 18.063], [-7.742, -6.021, 18.058], [-2.37, -11.494, 18.066], [1.104, -10.403, 18.064], [-6.796, -9.307, 18.06], [-6.475, -3.829, 18.087], [-3.0, -2.735, 18.09], [0.475, -1.642, 18.09], [-5.53, -7.115, 18.087], [-2.054, -6.021, 18.09], [1.422, -4.926, 18.088], [-4.583, -10.4, 18.091], [-1.108, -9.306, 18.091], [2.368, -8.212, 18.087], [-7.424, -0.545, 18.091], [-0.158, -12.589, 18.091], [3.317, -11.496, 18.09], [-6.953, -2.19, 15.926], [-3.476, -1.095, 15.926], [0.0, 0.0, 15.926], [-6.004, -5.474, 15.926], [-2.528, -4.379, 15.926], [0.948, -3.284, 15.926], [-5.056, -8.758, 15.926], [-1.58, -7.663, 15.926], [1.896, -6.568, 15.926], [-4.108, -12.042, 15.926], [-0.632, -10.948, 15.926], [2.844, -9.853, 15.926], [-4.74, -3.284, 15.048], [-1.264, -2.19, 15.048], [-9.165, -1.095, 15.048], [-3.792, -6.568, 15.048], [-0.316, -5.474, 15.048], [-8.217, -4.379, 15.048], [-2.844, -9.853, 15.048], [0.632, -8.758, 15.048], [-7.269, -7.663, 15.048], [-5.688, 0.0, 15.048], [1.58, -12.042, 15.048], [-6.32, -10.948, 15.048], [-6.953, -2.19, 13.133], [-3.476, -1.095, 13.133], [0.0, 0.0, 13.133], [-6.004, -5.474, 13.133], [-2.528, -4.379, 13.133], [0.948, -3.284, 13.133], [-5.056, -8.758, 13.133], [-1.58, -7.663, 13.133], [1.896, -6.568, 13.133], [-4.108, -12.042, 13.133], [-0.632, -10.948, 13.133], [2.844, -9.853, 13.133], [-4.74, -3.284, 12.258], [-1.264, -2.19, 12.258], [-9.165, -1.095, 12.258], [-3.792, -6.568, 12.258], [-0.316, -5.474, 12.258], [-8.217, -4.379, 12.258], [-2.844, -9.853, 12.258], [0.632, -8.758, 12.258], [-7.269, -7.663, 12.258], [-5.688, 0.0, 12.258], [1.58, -12.042, 12.258], [-6.32, -10.948, 12.258], [-5.214, -1.642, 10.105], [-1.738, -0.547, 10.105], [-5.846, -12.59, 10.105], [-4.266, -4.926, 10.105], [-0.79, -3.832, 10.105], [-8.691, -2.737, 10.105], [-3.318, -8.211, 10.105], [0.158, -7.116, 10.105], [-7.743, -6.021, 10.105], [-2.37, -11.495, 10.105], [1.106, -10.4, 10.105], [-6.795, -9.305, 10.105], [-6.478, -3.832, 10.105], [-3.002, -2.737, 10.105], [0.474, -1.642, 10.105], [-5.53, -7.116, 10.105], [-2.054, -6.021, 10.105], [1.422, -4.926, 10.105], [-4.582, -10.4, 10.105], [-1.106, -9.305, 10.105], [2.37, -8.211, 10.105], [-7.427, -0.547, 10.105], [-0.158, -12.59, 10.105], [3.318, -11.495, 10.105], [-6.953, -2.19, 7.979], [-3.476, -1.095, 7.979], [0.0, 0.0, 7.979], [-6.004, -5.474, 7.979], [-2.528, -4.379, 7.979], [0.948, -3.284, 7.979], [-5.056, -8.758, 7.979], [-1.58, -7.663, 7.979], [1.896, -6.568, 7.979], [-4.108, -12.042, 7.979], [-0.632, -10.948, 7.979], [2.844, -9.853, 7.979], [-4.74, -3.284, 6.991], [-1.264, -2.19, 6.991], [-9.165, -1.095, 6.991], [-3.792, -6.568, 6.991], [-0.316, -5.474, 6.991], [-8.217, -4.379, 6.991], [-2.844, -9.853, 6.991], [0.632, -8.758, 6.991], [-7.269, -7.663, 6.991], [-5.688, 0.0, 6.991], [1.58, -12.042, 6.991], [-6.32, -10.948, 6.991]]}}], "notes_on_the_results": {"notes": ["in the slab's own method the sheet's conduction edge lies at +0.06 eV from the Fermi level, so with 0.1 eV of smearing electrons enter that band and hold the Fermi level there; the electron barrier uses HSE06's edge with its spin–orbit shift, which lies at +0.18 eV from that one"]}, "run_times": ["starting structure from the learned potential PET-MAD (180 atoms): 35 s on 16 vCPUs (AMD EPYC).", "r²SCAN+rVV10 relaxation in our DFT code (180 atoms): 719 s on 60 vCPUs (AMD EPYC).", "r²SCAN+rVV10 single point in our DFT code (180 atoms): 375 s on 60 vCPUs (AMD EPYC).", "r²SCAN+rVV10 single points on the whole and its two parts in our DFT code (180 atoms): 634 s on 60 vCPUs (Intel Xeon)."]}